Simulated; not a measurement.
{"fragment": "CH3N(CH)NH2", "formula": "C2H6N2", "face": "Ru(0001)", "about": "Part of a network of reactions for the thermal atomic layer deposition of Ru on itself. The slab was cut from the crystal at rev-vdW-DF2's lattice (a = 2.711, c = 4.276 Å), and is 6.4 Å thick, with its lowest 50% of atoms held. In rev-vdW-DF2's tests of this slab with Cl, CO and an adatom, a finer k-mesh than the energies' moved an energy of adsorption by up to 0.01 eV (0.5%), a wider cell (where the site was the same) by 0.01 eV (0.6%), and more held layers by 0.07 eV (3.3%), where the percentages are of those energies' mean size.", "method": "Plane-wave PAW DFT. rev-vdW-DF2 made the structures and vibrations, from starts that learned potentials proposed, and r²SCAN+rVV10, optB88-vdW and RPBE are single points on those structures. optB88-vdW is close kin to rev-vdW-DF2, so their agreement shows little, and RPBE has no dispersion, so it binds large fragments too weakly. A star marks what is adsorbed. Each fragment is alone in its cell on a clean face, where a film that grows is crowded and rough. Energies are electronic, with no zero-point energy unless they say so. The slab is Ru64, with its lowest 32 atoms held, in a cell of 1.02 nm² by 25 Å, with a dipole correction. Its k-mesh is 2×2 shifted for structures and 3×3 shifted for energies, which are extrapolated from a Gaussian smearing of 0.2 eV. Each energy had a search for lower electronic states. rev-vdW-DF2's also tested for a magnet, and the other methods have spin only where it found one. Free molecules and solids were relaxed in rev-vdW-DF2 too, in cells and meshes of their own, and each method has one cutoff for them and the slab. Atoms count as bonded within 1.22 times the sum of their covalent radii plus 0.1 Å, and hollows of different stacking aren't told apart. Wavenumbers are with the slab held still, so by the reduced mass the stretch of a bond to one of its atoms is too low, by up to about half where that atom is much the lighter.", "search": "The learned potential PET-MAD relaxed 112 starts, which were made by docking it at random sites. It then tried 64 changes to the lowest. Another learned potential relaxed 144 more starts. DFT relaxed 5 of the proposed structures.", "known_errors": ["Against 9 binding energies of H, O and small molecules on Ru, Rh and Ir, derived from measurements, the mean absolute error was 0.33 eV (29% of the mean size) in rev-vdW-DF2, 0.49 (43%) in r²SCAN+rVV10, 0.33 (29%) in optB88-vdW and 0.29 (25%) in RPBE. In rev-vdW-DF2, all of them were too strong. RPBE's error is mostly that of NH₃ and two alkanes, which it binds too weakly or not at all. In rev-vdW-DF2, 7 differences between them of over 0.2 eV (0.61 on average) were 25% off, and 100% had the right sign. So rev-vdW-DF2 missed our pass mark (0.2 eV and 25%, with differences under 50% off and 85% right in sign). Trends between faces are barely tested. No measured case had a halogen, a precursor or a large ligand, or was on Mo or a compound.", "A random 75 early fragments were searched again, about three times as hard and from another seed. In rev-vdW-DF2 that found a state over 0.1 eV lower (3% of a mean formation energy) in 6 of them, by at most 0.8 eV. The larger ones among them had had about 50 to 65 starts on PET-MAD, where later ones have 112."], "first_starts_that_became_something_else_on_PET-MAD": {"CH3N(C)NH2* + H*": 3, "CH3NCH* + NH2*": 1}, "formation_energy_eV": {"reaction": "2 CH4(g) + 2 NH3(g) → CH3N(CH)NH2* + 4 H2(g)", "rev-vdW-DF2": 2.14, "r²SCAN+rVV10": 2.38, "optB88-vdW": 2.2, "RPBE": 3.97, "range": "1.83 eV, 68% of their mean size (0.24 eV without RPBE)", "signs": "agree"}, "in_rev-vdW-DF2": {"bonded": "C to 2 Ru; N to 1 Ru (×2)", "bonds_to_the_slab_Å": {"C1–Ru(s)": [2.05, 2.15], "N3–Ru(s)": [2.13], "N8–Ru(s)": [2.23]}, "own_bonds_Å": {"C1–N3": 1.48, "N3–C4": 1.47, "N3–N8": 1.49}, "bader_charge_e": -0.31, "bader_charges_e": {"C1": -0.12, "N3": -0.68, "C4": 0.29, "N8": -0.69}, "work_function_eV": {"clean": 5.3, "with_it": 4.0}, "d_band_centre_of_the_bonded_atoms_when_clean_eV": -1.46, "largest_move_of_a_slab_atom_Å": 0.13, "wavenumbers_cm-1": "134 140 185 250 281 322 361 472 508 568 588 617 734 816 1018 1048 1092 1149 1187 1250 1382 1418 1433 1522 2880 2911 3003 3039 3247 3358", "poses_and_their_eV_above_it_on_the_structures_mesh": [["C to 2 Ru; N to 1 Ru (×2)", 0.0], ["C to 3 Ru; N to 1 Ru (×2)", 0.02], ["C to 2 Ru; N to 1 Ru", 0.28], ["C to 3 Ru; H to 1 Ru; N to 1 Ru", 0.45]], "structure_Å": "C1 0.00 0.00 1.61; H2 -0.09 -0.64 2.51; N3 0.22 1.42 1.98; C4 -0.53 1.89 3.16; H5 -0.19 1.36 4.07; H6 -1.59 1.67 2.98; H7 -0.40 2.97 3.27; N8 1.68 1.71 2.13; H9 2.12 0.96 2.68; H10 1.76 2.61 2.62; Ru(s) -1.51 -0.37 0.12; Ru(s) 1.20 -0.47 0.02; Ru(s) -0.19 2.01 -0.02; Ru(s) 2.48 1.94 0.06"}, "run_times": ["a search for a fragment's poses with the learned potential PET-MAD (74 atoms): 455 s on 16 vCPUs (AMD EPYC).", "relaxations with a learned potential, and not DFT (74 atoms): 20 s on one shared H100.", "rev-vdW-DF2 relaxation of a slab, 6 runs (64 to 74 atoms): 29 to 157 s each on 16 vCPUs (AMD EPYC).", "rev-vdW-DF2 single point on a slab, with a search for lower electronic states, 4 runs (64 to 74 atoms): 18 to 357 s each on 16 vCPUs (AMD EPYC).", "r²SCAN+rVV10 single point on a slab, with a search for lower electronic states, 2 runs (64 to 74 atoms): 115 to 176 s each on 16 vCPUs (AMD EPYC).", "optB88-vdW single point on a slab, with a search for lower electronic states, 2 runs (64 to 74 atoms): 35 to 57 s each on 16 vCPUs (AMD EPYC).", "RPBE single point on a slab, with a search for lower electronic states, 2 runs (64 to 74 atoms): 31 to 50 s each on 16 vCPUs (AMD EPYC).", "rev-vdW-DF2 force constants of an adsorbate by finite differences in the DFT code, 2 runs (74 atoms): 520 to 684 s each on 16 vCPUs (AMD EPYC)."]}